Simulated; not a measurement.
{"formula": "SrLuCuSe3", "space_group": "Cmcm", "property": "electric field gradients and quadrupole couplings", "method": {"name": "r²SCAN", "program": "dft", "known_error": "In our tests on 74 crystals, 83 quadrupole couplings of various elements lay typically 10% from the measured ones, and within 25% four times in five, though small ones can be far off."}, "notes": ["The gradients are for atoms at rest. Vzz is the tensor's principal value of largest size. A coupling is the size of eQVzz/h, for the isotope's tabulated quadrupole moment Q (Stone, IAEA, INDC(NDS)-0833, 2021). A site's number counts its element's sites in the structure's order.", "Spin–orbit coupling is left out, which can move the gradients at and beside Lu. In our tests it moved some heavy elements' by next to nothing, and Bi's in Bi₂Se₃ by over half.", "The remaining notes are on the crystal's structure and ground state.", "r²SCAN puts Cu's and Ag's filled d levels too high, so such a compound's gap is typically 0.6 to 1.1 eV too narrow, and can close."], "caution": "Some of these results are doubtful; see the notes after them.", "structure": {"cell": {"a": 4.045, "b": 13.523, "c": 10.428}, "sites": [["Sr", "4c", 0, 0.2486, 0.25], ["Lu", "4a", 0, 0, 0], ["Cu", "4c", 0, 0.5288, 0.25], ["Se", "4c", 0, 0.923, 0.25], ["Se", "8f", 0, 0.3633, 0.563]], "relaxed_in": "r²SCAN", "starting_structure": "a calculated one from the Materials Project"}, "values": {"sites": {"Sr": {"Vzz_1e21_V_per_m2": 1.93, "asymmetry": 0.9, "isotope": "87Sr", "quadrupole_coupling_size_MHz": 14.2, "highest_NQR_line_MHz": 2.21}, "Lu": {"Vzz_1e21_V_per_m2": 2.19, "asymmetry": 0.56, "isotope": "175Lu", "quadrupole_coupling_size_MHz": 185, "highest_NQR_line_MHz": 38.3}, "Cu": {"Vzz_1e21_V_per_m2": 1.11, "asymmetry": 0.6, "Vzz_axis": "along a", "isotope": "63Cu", "quadrupole_coupling_size_MHz": 5.88, "highest_NQR_line_MHz": 3.11}, "Se1": {"Vzz_1e21_V_per_m2": -6.53, "asymmetry": 0.76}, "Se2": {"Vzz_1e21_V_per_m2": 7.81, "asymmetry": 0.15}}}, "ground_state": {"method": "r²SCAN", "program": "dft", "energy_above_hull_meV_per_atom": 0, "magnetic_order": "none"}, "notes_on_the_results": {"notes": ["By Löwdin's projections, Cu's d orbitals hold 9.80 electrons, and dxy + dx²−y² − (dxz + dyz)/2 − dz² is −0.01, with z along the axis of Vzz. These counts move charge from anions to cations, so they compare only between sites with like neighbours, and to about 0.03 electron. A positive imbalance makes Vzz more positive, but uneven p orbitals, which aren't counted, often outweigh it.", "Where the asymmetry is near 1, Vzz's sign and axis say little."]}, "run_times": {"this_property": ["r²SCAN single point with electric field gradients (12 atoms, 144 k-points): 36 s on 4 vCPUs (AMD EPYC).", "r²SCAN single point (12 atoms, 144 k-points): 31 s on 4 vCPUs (AMD EPYC).", "Together these used 4.5 vCPU-minutes."]}}